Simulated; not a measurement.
{"formula": "Fe7Co2", "space_group": "P-3m1", "property": "orbital make-up of the electronic states", "method": {"name": "r²SCAN, with Löwdin's projections of the states", "program": "our DFT code", "known_error": "In our tests on 61 crystals, our DFT code and VASP agreed within 0.05 eV on a centre and 1 point on a share nine times in ten, but another choice of orbitals often changes a share by 10 to 60% of itself, and typically moves a centre by 0.1 eV, or by 0.3 for an early metal's d and 0.7 for a metal's p."}, "notes": ["Our DFT code projects the states on free atoms' orbitals, made orthogonal by Löwdin's method, and our own script averages over energy, so counts and shares are approximate.", "A shell's centre is the mean energy of the middle 80% of its filled states, over all its element's atoms, and its marks are the means around their 10% and 90% points. Its count includes its share of the bonds, so a formally empty shell has one too.", "Energies are from the Fermi level, and states are counted down to −12 eV. A shell may have gaps between its marks, so its centre is a mean and needn't be a level. Weight in a distant band can pull a mark far out, and the centre too.", "Densities of states are of both spins, and are converged to about 5%, except beside narrow peaks and in dips. Those at the Fermi level are averaged over about 0.1 eV, so beside a steep edge they take in its tail.", "The rest of the states lies in shells that aren't named, such as most elements' outer s, or in no orbital, as between the atoms. Most metals' empty p shells aren't projected on, so their neighbours' counts and shares take in part of that weight.", "The remaining notes are on the crystal's structure and ground state.", "r²SCAN puts the magnetic metals Cr, Fe and Co too low in energy beside many of their compounds, so one that has been made can seem unstable, most of all where that element is among its competing phases.", "r²SCAN can give a metal moments that are too large, or that the real one lacks, and can choose the wrong order."], "values": {"filled_shells": {"Fe 3d": {"electrons_per_atom": 6.8, "centre_eV": -2.45, "lower_mark_eV": -4.6, "upper_mark_eV": -0.8}, "Co 3d": {"electrons_per_atom": 7.8, "centre_eV": -2.58, "lower_mark_eV": -4.6, "upper_mark_eV": -1.1}}, "states_at_the_fermi_level_per_eV_per_atom": 0.33, "mean_states_per_eV_per_atom_in_ranges_from_the_fermi_level": {"−1.5 to 0 eV": 1.27, "−0.3 to 0 eV": 0.59, "0 to 0.3 eV": 0.29, "0 to 1.5 eV": 0.54}, "shares_at_the_fermi_level_percent": {"Fe 3d": 65, "Co 3d": 14, "the rest": 21}, "states_at_the_fermi_level_per_eV_per_atom_of_its_element": {"Fe 3d": 0.28, "Co 3d": 0.21}}, "structure": {"cell": {"a": 4.012, "c": 7.4}, "sites": [["Fe", "1a", 0, 0, 0], ["Fe", "2c", 0, 0, 0.3305], ["Fe", "2d", "1/3", "2/3", 0.1106], ["Fe", "2d", "1/3", "2/3", 0.4495], ["Co", "2d", "1/3", "2/3", 0.778]], "relaxed_in": "r²SCAN", "starting_structure": "a calculated one from the Open Quantum Materials Database"}, "ground_state": {"method": "r²SCAN", "program": "our DFT code", "energy_above_hull_meV_per_atom": 11, "magnetic_order": "ferromagnetic"}, "notes_on_the_results": {"notes": ["Within 1.5 eV of the Fermi level the density of states, per eV and atom and averaged over about 0.1 eV, is highest (1.94) at the lower end of that range. Within 1.5 eV of the Fermi level it is lowest (0.27) at +0.30 eV."]}, "run_times": {"this_property": ["Our DFT code, r²SCAN single point with density of states (9 atoms, 500 k-points, 3,249-point k-mesh for the density of states, spin-polarised): 31 s on 16 vCPUs (AMD EPYC)."]}}